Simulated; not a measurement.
{"fragment": "NH2", "formula": "H2N", "covered_by": "CH2CHCH2*, 3 in the cell, or 2.7 a nm²", "face": "Mo(110)", "about": "Part of a network of reactions for the thermal atomic layer deposition of Mo on itself. The slab was cut from the crystal at rev-vdW-DF2's lattice (a = 3.149 Å), and is 6.7 Å thick, with its lowest 50% of atoms held. In rev-vdW-DF2's tests of this slab with Cl, CO and an adatom, a finer k-mesh than the energies' moved an energy of adsorption by up to 0.03 eV (1.5%), a wider cell (where the site was the same) by 0.02 eV (0.8%), and more held layers by 0.02 eV (0.9%), where the percentages are of those energies' mean size. ", "method": "Plane-wave PAW DFT in our DFT code. rev-vdW-DF2 made the structures and vibrations, from starts that learned potentials proposed, and r²SCAN+rVV10, optB88-vdW and RPBE are single points on those structures. optB88-vdW is close kin to rev-vdW-DF2, so their agreement shows little. RPBE has no dispersion, so it binds large fragments too weakly, to the slab and to each other. A star marks what is adsorbed. Energies are electronic, with no zero-point energy unless they say so. PET-MAD ran with D3 dispersion. The slab is Mo64, with its lowest 32 atoms held, in a cell of 1.12 nm² by 22.5 Å, with a dipole correction. Its k-mesh is 2×2 shifted for structures and 3×3 for energies, which are extrapolated from a Gaussian smearing of 0.2 eV. Each energy had a search for lower electronic states. rev-vdW-DF2's also tested for a magnet, and the other methods have spin only where it found one. In a bond or a structure the slab's atoms are marked (s) and the layer's (l), and z is from the slab's highest atom under the layer alone. Atoms count as bonded within 1.22 times the sum of their covalent radii plus 0.1 Å, and hollows of different stacking aren't told apart. Wavenumbers are with the slab held still, so by the reduced mass the stretch of a bond to one of its atoms is too low, by up to about half where that atom is much the lighter. The layer is held still too, so the stretch of a heavy atom's bond to one of its light atoms can be several times too low. The layer's copies are spectators, and whatever the equation names is added to them. Every structure has that same count, which stay whole on the slab but are arranged anew, and its energy is taken against the layer alone, as its own search arranged it, which needn't be the lowest way. What is added can squeeze the spectators into the rest of a small cell, which can cost more than on a wide face at this coverage. Only a metal atom that is added, bare or in a complex, may bond to spectators, and not if one of its ligands is their like. Any other bond to one counts as another species, and so as another step. Whether such a layer would form, or last at a process's temperature, isn't tested here.", "the_layer_alone_in_rev-vdW-DF2": {"copies_by_their_bonds": {"C to 1 Mo; C to 2 Mo; C to 3 Mo; H to 1 Mo (×2)": 2, "C to 1 Mo; C to 3 Mo (×2); H to 1 Mo (×2)": 1}}, "known_errors": ["Against 9 binding energies of H, O and small molecules on Ru, Rh and Ir, derived from measurements, the mean absolute error was 0.33 eV (29% of the mean size) in rev-vdW-DF2, 0.49 (43%) in r²SCAN+rVV10, 0.33 (29%) in optB88-vdW and 0.29 (25%) in RPBE. In rev-vdW-DF2, all of them were too strong. RPBE's error is mostly that of NH₃ and two alkanes, which it binds too weakly or not at all. In rev-vdW-DF2, 7 differences between them of over 0.2 eV (0.61 on average) were 25% off, and 100% had the right sign. So rev-vdW-DF2 missed our pass mark (0.2 eV and 25%, with differences under 50% off and 85% right in sign). Trends between faces are barely tested. No measured case had a halogen, a precursor or a large ligand, or was on Mo or a compound.", "That check is of clean faces. Among spectators only two values were checked, water's binding among O on Ru and CO's barrier to burning among O on Rh (with 0.44 of a layer, against the measured 0.5), and the mean absolute error was 0.18 eV (20% of the mean size) in rev-vdW-DF2, 0.33 (37%) in r²SCAN+rVV10, 0.18 (21%) in optB88-vdW and 0.27 (30%) in RPBE. These are too few for a pass.", "A lower arrangement may exist. A fragment that is no step's reactant has seldom had such a start.", "Of 161 random states and tops on covered faces, a search twice as long from another seed found one lower by over 0.1 eV for 29 (18%), by 1.12 eV at most, and only a higher one for 25. It found one for 1 of the 2 that had none.", "In 14 random cases with no spin in the narrower cells, VASP's r²SCAN+rVV10 gave the saddles' heights over their two ends within 0.008 eV of this program's on average (1.0% of their mean size), and 0.04 eV at worst."], "search": "The learned potential PET-MAD relaxed 72 starts, and then 32 changes to the lowest. Some were set aside, as a spectator broke up (3 starts); it bonded to a spectator (3 starts). Another learned potential relaxed the lowest again. DFT relaxed 4 of the proposed structures.", "reaction": "NH3(g) → NH2* + 0.5 H2(g)", "its_energy_eV": {"covered": {"rev-vdW-DF2": -1.11, "r²SCAN+rVV10": -1.16, "optB88-vdW": -1.15, "RPBE": -0.54, "range": "0.62 eV, 63% of their mean size (0.05 eV without RPBE)", "signs": "agree"}, "clean": {"rev-vdW-DF2": -1.24, "r²SCAN+rVV10": -1.3, "optB88-vdW": -1.27, "RPBE": -0.73}}, "rise_from_the_clean_face_eV": {"rev-vdW-DF2": 0.13, "r²SCAN+rVV10": 0.14, "optB88-vdW": 0.12, "RPBE": 0.2, "range": "0.08 eV, 54% of their mean size (0.02 eV without RPBE)", "signs": "agree"}, "in_rev-vdW-DF2": {"bonded": "N to 2 Mo", "bonded_on_the_clean_face": "N to 2 Mo", "bonds_to_the_slab_Å": {"N1–Mo(s)": [2.17, 2.21]}, "own_bonds_Å": {"N1–H2": 1.02, "N1–H3": 1.02}, "bader_charge_e": -0.54, "bader_charges_e": {"N1": -1.2, "H2": 0.33, "H3": 0.33}, "work_function_eV": {"the_layer_alone": 3.64, "with_it": 3.45}, "wavenumbers_cm-1": "185 297 458 610 645 668 1493 3326 3398", "to_the_nearest_spectators_Å": ["H3–H(l) 2.09", "N1–H(l) 2.61", "H2–H(l) 2.63"], "structure_Å": "N1 0.00 0.00 1.69; H2 0.03 -0.84 2.28; H3 -0.07 0.81 2.31; Mo(s) -1.28 0.03 -0.06; Mo(s) 1.43 -0.07 0.00; H(l) 0.19 2.87 2.07; H(l) 2.40 0.76 2.37; H(l) -1.18 -3.18 2.25"}, "run_times": ["a search for a fragment's layers with the learned potential PET-MAD (128 atoms): 2,305 s on 16 vCPUs (AMD EPYC).", "anneals by molecular dynamics, and relaxations with a learned potential, and not DFT (88 atoms): 115 s on one shared H100.", "relaxations with a learned potential, and not DFT, 2 runs (88 to 91 atoms): 1 to 3 s each on one shared H100.", "rev-vdW-DF2 relaxation of a slab in our DFT code, 8 runs (88 to 91 atoms): 58 to 128 s each on 16 vCPUs (AMD EPYC, Intel Xeon).", "rev-vdW-DF2 single point on a slab in our DFT code, with a search for lower electronic states, 4 runs (88 to 91 atoms): 32 to 1,006 s each on 16 vCPUs (AMD EPYC, Intel Xeon).", "a search for a fragment's poses with the learned potential PET-MAD (67 atoms): 61 s on 16 vCPUs (AMD EPYC).", "a search for a fragment's poses among spectators with the learned potential PET-MAD (91 atoms): 634 s on 16 vCPUs (Intel Xeon).", "r²SCAN+rVV10 single point on a slab in our DFT code, with a search for lower electronic states, 2 runs (88 to 91 atoms): 117 to 253 s each on 16 vCPUs (AMD EPYC, Intel Xeon).", "optB88-vdW single point on a slab in our DFT code, with a search for lower electronic states, 2 runs (88 to 91 atoms): 44 to 205 s each on 16 vCPUs (AMD EPYC, Intel Xeon).", "RPBE single point on a slab in our DFT code, with a search for lower electronic states, 2 runs (88 to 91 atoms): 41 to 57 s each on 16 vCPUs (AMD EPYC, Intel Xeon).", "rev-vdW-DF2 force constants of an adsorbate by finite differences in our DFT code (91 atoms): 253 s on 16 vCPUs (AMD EPYC)."]}